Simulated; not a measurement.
{"film": "amorphous InGaZnO₄ (cooled at 3 K/ps)", "defect": "one H in an oxygen vacancy", "method": "Plane-wave PAW DFT in VASP 6.6.1, with the potentials In_d, Ga_d_GW, Zn, O and H, at 450 eV, in a periodic amorphous cell of about 72 metal atoms, made self-consistent at the one k-point (¼, ¼, ¼). Each run begins with a rough one in PBEsol, which in a charged cell gives a BRMIX warning, as it starts from neutral atoms. Every run is a single point at a structure that r²SCAN relaxed in our DFT code, in a cell that a learned potential had quenched. A defect's structure is a minimum from a search about one site. It needn't be the lowest there, nor its charge the stable one. The cell has one defect for about 100 O, and a uniform background cancels any charge. Its O are matched to the perfect film's by the least movement, which also names any vacant site, and a distance from the defect is from the nearest of that site and its H. r²SCAN and LAK are meta-GGAs, and HSE06 is a screened hybrid. A quadrupole coupling, as NMR sees it, is C_Q = eQV_zz/h, where V_zz is the largest principal value in size of the electric field gradient at the nucleus, with the atoms at rest and no spin. η is that tensor's asymmetry, from 0 to 1, and near 1 the sign of C_Q means little. Q is 2.85783 for ²H, −25.58 for ¹⁷O, 772 for ¹¹⁵In, 107 for ⁷¹Ga and 122 for ⁶⁷Zn, in mb (Pyykkö, Mol. Phys. 116, 1328, 2018), the last good to 8%. The cores are frozen, so their polarisation is left out. The atoms described are any H, any hydroxyl's O, the nearest metal to any H on metal and, where electrons are trapped, the nearby metal or pair of metals whose spheres gain most s electrons in r²SCAN. Beside an H, those must also match the metals that hold the electrons in our DFT code. If that leaves no O or no metal, the most changed one is added, which is that within 4 Å whose 1s level the defect moves most, up or down. In, Ga and Zn count as bonded to O within 2.65, 2.35 and 2.5 Å, and to H within 2.45, 2.2 and 2.25, and H to O within 1.3.", "film's_making": "The film is modelled by 8 cubic, periodic and stoichiometric cells of 168 atoms, with no surface and no hydrogen of their own. A learned potential cooled each from a melt, at 3 K/ps from 1,900 to 700 K, at no pressure. r²SCAN relaxed the cells to zero pressure, though a cube keeps a shear stress of about 1 GPa, and aged them: it put a vacancy (neutral, and +2) or a proton at each O, or a hydride beside each metal atom, relaxed, undid that and relaxed again, and kept any form that was over 0.04 eV lower with no O–O or metal–metal bond. A wider search can still find lower ones. A sputtered or ALD film isn't made so, and its structure may differ.", "known_errors": "Against PySCF's r²SCAN with all electrons in 11 small molecules, the gradients at In, Ga and Zn were on average 10 to 12% too small with the usual potentials, and 2 to 4% with semicore ones, which free the next s and p shells. With either they were about 4% too small at O, and 3% too large at H. In four cells of amorphous InGaZnO₄, semicore potentials raised In's by 10%, Ga's by 9% and Zn's by 4%. No value here is corrected for that. In five defects' cells with the usual potentials, a cutoff of 600 eV or four k-points moved an element's in r²SCAN by under 1% on average. No larger cell was tried, and no second code has repeated a film.", "lab_check": "Against seven measured couplings of Zn, Ga and O in crystalline oxides and hydroxides, r²SCAN's median miss was 20%, which misses our bar of 15%, LAK's 20% and HSE06's 18%. r²SCAN's were 20 to 26% too small at three Ga, 43% at the one Zn, and up to 17% too large at three O. With semicore potentials, which we tried afterwards, its median miss was 18%. We found none at In or H, or in a film.", "series": "Quadrupole couplings: single H atoms in oxygen vacancies in amorphous InGaZnO₄ (cooled at 3 K/ps)", "cell": {"name": "cell 4, site 108", "atoms_with_no_defect": "In24 Ga24 Zn24 O96", "side_Å": 12.76, "film's_density_g/cm³": 5.88}, "charge": "+1", "hydrogen_is": "H on metal", "metals_about_the_vacant_site_in_the_perfect_film": "GaZn3", "atoms_within_4_Å_of_the_defect_or_described_below,_by_their_numbers_in_this_cell,_xyz_in_Å": "the vacant site: 0.17 -0.02 -0.16; H 167: 0.00 0.00 0.00; Ga 37: -0.34 0.40 1.54; Zn 69: -0.32 -1.76 -0.84; O 85: -1.10 -1.21 2.17; O 75: 2.13 -1.07 -1.85; O 123: -1.98 1.64 -1.28; O 72: 0.92 -2.75 0.41; Zn 50: 2.56 -1.67 -0.05; O 143: 0.98 0.85 2.72; O 97: -2.25 -1.65 -1.15; O 136: -1.66 1.57 2.00; Zn 67: -0.60 1.71 -2.59; O 121: 1.31 1.99 -2.21; Ga 35: -3.03 0.14 -1.04; O 166: -0.80 -0.18 -3.38; O 105: 3.28 1.37 -0.71; Ga 25: 2.63 0.63 -2.58; Zn 70: 0.25 -2.71 2.22; O 78: 3.16 -0.90 1.62; O 157: 0.29 -3.09 -2.13; Zn 68: -2.97 -1.38 1.63; O 145: 0.73 3.50 0.91; In 17: 2.14 3.14 -0.55; O 112: -3.84 0.01 0.56; Zn 52: 3.72 0.87 1.15", "about_this_form": ["The film doesn't go back once this defect is undone, so its changes include a lasting rearrangement."], "nuclei": [{"nucleus": "²H of atom 167", "is": "an H on metal", "neighbours_(and_how_many_O_each_metal_has)": "Ga at 1.63 Å (3 O), Zn at 1.97 Å (3 O); nearest O at 2.72 and 2.87 Å", "C_Q_MHz": {"r²SCAN": 0.064, "LAK": 0.066, "HSE06": 0.065}, "η": {"r²SCAN": 0.19, "LAK": 0.19, "HSE06": 0.2}}, {"nucleus": "¹⁷O of atom 75", "is": "the most changed O within 4 Å", "neighbours_(and_how_many_O_each_metal_has)": "Ga at 1.91 Å (5 O), Ga at 1.92 Å (5 O), Zn at 1.94 Å (4 O)", "from_the_defect_Å": 2.79, "in_the_perfect_film": "Ga at 1.87 Å (5 O), Ga at 1.89 Å (5 O), Zn at 1.92 Å (4 O)", "moved_from_there_Å": 0.14, "in_the_perfect_film_in_r²SCAN": {"C_Q_MHz": 5.56, "η": 0.46}, "C_Q_MHz": {"r²SCAN": 4.67, "LAK": 4.41, "HSE06": 4.85}, "η": {"r²SCAN": 0.53, "LAK": 0.53, "HSE06": 0.53}}, {"nucleus": "⁷¹Ga of atom 37", "is": "the nearest metal to an H on metal", "neighbours": "O at 1.82, 1.83 and 1.89 Å; H at 1.63 Å; nearest metal Ga at 3.11 Å", "from_the_defect_Å": 1.63, "in_the_perfect_film": "O at 1.81, 1.84, 1.85 and 1.89 Å; nearest metal Ga at 3.10 Å", "moved_from_there_Å": 0.04, "in_the_perfect_film_in_r²SCAN": {"C_Q_MHz": 14.5, "η": 0.87}, "C_Q_MHz": {"r²SCAN": 13.9, "LAK": 14.0, "HSE06": 14.5}, "η": {"r²SCAN": 0.79, "LAK": 0.77, "HSE06": 0.76}}], "other_atoms_within_4_Å": {"columns": "the atom (and its neighbours), its distance from the defect in Å, C_Q in MHz in the perfect film in r²SCAN, the same here in r²SCAN, LAK and HSE06, and η here in r²SCAN", "rows": ["Zn 69 (3 O and 1 H, was 4 O) 1.93 30.9 30.0 30.7 30.5 0.46", "O 85 (GaZn3) 2.72 1.84 1.76 1.70 1.81 0.34", "O 123 (GaZn2) 2.87 5.82 5.31 4.89 5.48 0.66", "O 72 (InZn3) 2.88 1.78 -0.87 -0.78 -0.92 0.85", "Zn 50 (4 O) 2.91 -25.1 -23.4 -23.8 -24.2 0.93", "O 143 (In2Ga) 3.02 4.28 4.34 4.04 4.58 0.44", "O 97 (Ga2Zn, was Ga3Zn) 3.02 -2.76 3.75 3.63 3.83 0.96", "O 136 (Ga2Zn) 3.04 4.93 5.03 4.71 5.19 0.68", "Zn 67 (4 O) 3.08 -21.9 -22.2 -22.4 -22.9 0.63", "O 121 (InGaZn2) 3.09 3.34 2.61 2.51 2.69 0.58", "Ga 35 (4 O) 3.20 34.8 30.2 30.2 31.2 0.60", "O 166 (Ga2Zn) 3.37 5.17 4.60 4.32 4.78 0.17", "O 105 (In2GaZn) 3.45 2.14 2.23 -2.07 2.32 0.94", "Ga 25 (5 O) 3.50 -11.1 -7.4 -7.6 -7.8 0.62", "Zn 70 (4 O) 3.51 16.6 16.5 17.0 17.1 0.90", "O 78 (InZn3) 3.58 3.22 2.81 2.64 2.91 0.70", "O 157 (In2GaZn) 3.65 2.19 2.12 2.05 2.12 0.48", "Zn 68 (4 O) 3.66 10.2 10.8 11.0 11.1 0.47", "O 145 (In2Ga) 3.69 5.46 5.52 5.17 5.73 0.29", "In 17 (5 O) 3.74 245 232 230 240 0.77", "O 112 (GaZn2) 3.88 3.44 3.10 2.91 3.21 0.88", "Zn 52 (4 O) 3.88 17.6 19.3 19.8 19.7 0.49"]}, "run_times": ["r²SCAN ground state, with core levels and field gradients, in VASP, 2 runs (168 atoms): 601 to 926 s each on 16 vCPUs (AMD EPYC, Intel Xeon).", "LAK ground state, with core levels and field gradients, in VASP (168 atoms): 733 s on 16 vCPUs (Intel Xeon).", "HSE06 ground state, with core levels and field gradients, in VASP (168 atoms): 4,253 s on 16 vCPUs (AMD EPYC)."]}